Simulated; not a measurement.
{"formula": "Na2NbO2(AsO4)", "space_group": "C2/c", "property": "refractive index and optical absorption", "method": {"name": "r²SCAN by independent particles, moved to HSE06's gap, without excitons, local fields, phonons or spin–orbit coupling", "program": "dft", "known_error": "In our tests on 54 crystals with direct gaps over 1.2 eV, it missed the refractive index measured below the gap by 3% on average, while Abbe numbers were about a quarter too high, and absorption near the edge was often only half the measured."}, "notes": ["The onsets share the error of HSE06's gap. In our tests on 35 oxides of early transition metals to which it gave over 4 eV, HSE06's gap was always wider than the measured one, mostly an edge of absorption, by 1.0 eV on average.", "Coordinates of k are in the reciprocal axes of the conventional cell.", "The remaining notes are on the crystal's structure and ground state.", "In a wide-gap oxide of Ti, V, Nb, Ta, Mo or W, the gap in r²SCAN is typically 0 to 15% below the measured edge of absorption, by our tests."], "structure": {"cell": {"a": 14.528, "b": 10.821, "c": 7.299, "beta": 108.58}, "sites": [["Na", "4e", 0, 0.0068, 0.25], ["Na", "4e", 0, 0.456, 0.25], ["Na", "8f", 0.1414, 0.2107, 0.0614], ["Nb", "8f", 0.2104, 0.4989, 0.6124], ["As", "8f", 0.1281, 0.1887, 0.5472], ["O", "8f", 0.0167, 0.1426, 0.5283], ["O", "8f", 0.0991, 0.419, 0.0578], ["O", "8f", 0.1324, 0.3433, 0.5048], ["O", "8f", 0.1615, 0.1188, 0.3706], ["O", "8f", 0.2039, 0.1581, 0.7756], ["O", "8f", 0.2392, 0.4496, 0.8743]], "relaxed_in": "r²SCAN", "starting_structure": "a measured one from the Crystallography Open Database"}, "values": {"refractive_index_at_long_wavelengths": 1.8, "electronic_permittivity": 3.23, "refractive_index_at_589_nm": 1.83, "refractive_index_at_589_nm_by_polarisation": {"along b": 1.79, "along a": 1.83, "perpendicular to the ab plane": 1.88}, "birefringence_at_long_wavelengths": 0.077, "birefringence_at_589_nm": 0.086, "abbe_number": 33, "onset_of_direct_absorption_at_1_per_μm_eV": 5.14, "onset_above_band_gap_eV": 0.14, "onset_of_direct_absorption_at_10_per_μm_eV": 5.53, "direct_absorption_at_589_nm_per_μm": 0, "efficiency_of_an_ideal_solar_cell_0.5_μm_thick_by_direct_absorption_percent": 0.0}, "ground_state": {"method": "r²SCAN", "program": "dft", "energy_above_hull_meV_per_atom": 0, "magnetic_order": "none"}, "notes_on_the_results": {"notes": ["Every transition is moved up by 1.16 eV, which makes the least direct gap 5.00 eV, as in HSE06. That is also its band gap.", "The transition across r²SCAN's least direct gap, at the zone-boundary point k = (1, 0, 0), is forbidden or nearly so: its Kane energy 2|p|²/m is under 0.01 eV. The first transition at that point whose mean Kane energy is 1 eV or more lies 1.19 eV higher.", "Some polarisation reaches 1 per μm at 5.09 eV, and at 5.23 eV all of them do, a spread of 0.14 eV. The first polarisation lies along b and the last along a, 90° apart. In between, the strongest absorption falls back to 1.9 per μm, at 5.17 eV.", "Up to 12 eV, the mean ε₂, smoothed by 0.1 eV, has peaks of 3.1 at 6.2 eV, 4.3 at 7.5 eV and 2.9 at 10.8 eV."]}, "run_times": {"this_property": ["HSE06 single point with band energies (40 atoms, 12 k-points, bands at 3 k-points): 42 s on 16 vCPUs (AMD EPYC).", "r²SCAN single point with independent-particle optics (40 atoms, 32 k-points, 8-point k-mesh for the optics, 301 bands, k·p interpolation between the k-points): 76 s on 16 vCPUs (Intel Xeon).", "r²SCAN single point with independent-particle optics (40 atoms, 32 k-points, 1 k-point for the optics, 88 empty bands): 26 s on 16 vCPUs (AMD EPYC).", "Together these used 38 vCPU-minutes."]}}